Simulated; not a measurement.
{"formula": "LiAgSnCl4", "space_group": "Imma", "property": "band gap", "method": {"name": "HSE06, without phonons or spin–orbit coupling, but for the values that name the coupling", "program": "dft", "known_error": "In our tests on 80 compounds of Cu or Ag, HSE06 missed the measured gap by 0.35 eV on average, and was usually too narrow."}, "notes": ["The change that spin–orbit coupling makes to the gap is from HSE06 made self-consistent with it.", "Coordinates of k are in the reciprocal axes of the conventional cell."], "structure": {"cell": {"a": 7.73, "b": 8.05, "c": 11.094}, "sites": [["Li", "4e", 0, 0.25, 0.6401], ["Ag", "4c", 0.25, 0.25, 0.25], ["Sn", "4a", 0, 0, 0], ["Cl", "8h", 0, 0.0076, 0.254], ["Cl", "8i", 0.2404, 0.25, 0.5034]], "relaxed_in": "r²SCAN+rVV10", "starting_structure": "a calculated one from the Alexandria database"}, "values": {"band_gap_eV": 3.81, "gap_type": "indirect", "valence_top_at": "zone-boundary point k = (0, 0, 1)", "conduction_bottom_at": "Γ", "least_direct_gap_eV": 4.08, "least_direct_gap_at": "zone-boundary point k = (0.5, 0, 0.5)", "band_gap_with_spin_orbit_eV": 3.77, "least_direct_gap_with_spin_orbit_eV": 4.03}, "ground_state": {"method": "r²SCAN+rVV10", "program": "dft", "energy_above_hull_meV_per_atom": 63, "band_gap_eV": 3.24, "band_gap_with_spin_orbit_eV": 3.2, "magnetic_order": "none"}, "run_times": {"this_property": ["HSE06 single point with band energies (14 atoms, 16 k-points, bands at 5 k-points): 19 s on 16 vCPUs (Intel Xeon).", "HSE06 single point (14 atoms, 16 k-points): 12 s on 16 vCPUs (Intel Xeon).", "HSE06+SOC single point (14 atoms, 16 k-points): 2.0 min on 16 vCPUs (Intel Xeon).", "Together these used 40 vCPU-minutes."]}}